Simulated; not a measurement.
{"formula": "Ce6PuCoTl2", "space_group": "Fm-3m", "property": "magnetic ground state among collinear orders", "method": {"name": "r²SCAN", "program": "dft", "known_error": "On metals of V to Ni other than oxides and halides in our tests, it told rightly whether a magnet has a net moment or is an antiferromagnet in 82 of 96, made strong magnets' net moments 14% too large on average, and gave moments to 13 of 22 that have no magnetic order."}, "notes": ["The moments are spins alone, and a site's is that within a sphere whose radius is about 0.4 of its atom's shortest bond.", "The values with spin–orbit coupling rest on a further run, with no atom moved and the spins started along c. All the others leave it out.", "r²SCAN leaves the 4f electron of trivalent Ce at the Fermi level, which can make an insulator a metal. A partly filled 4f shell has several states in r²SCAN, and a calculation can end in one that is up to 0.1 eV per atom above the lowest. r²SCAN puts the magnetic metals Cr, Fe and Co too low in energy beside many of their compounds, so one that has been made can seem unstable, most of all where that element is among its competing phases.", "Plain r²SCAN's moments in the antiferromagnetic metals that we tested were about right where the measured ones are large, but 1 to 2 μB too high where those are about 2 μB or less. Plain r²SCAN also gives moments, small or large, to many metals that have no magnetic order.", "DFT can miss strong correlation in the 5f bands of plutonium, so the real states at the Fermi level may be quite different."], "caution": "Some of these results are doubtful; see the notes after them.", "structure": {"cell": {"a": 10.194}, "sites": [["Ce", "24e", 0.2404, 0, 0], ["Pu", "4a", 0, 0, 0], ["Co", "4b", 0.5, 0.5, 0.5], ["Tl", "8c", 0.25, 0.25, 0.25]], "relaxed_in": "r²SCAN", "starting_structure": "a calculated one from the Alexandria database"}, "values": {"magnetic_order": "antiferromagnetic", "kind_of_order_is_decided_in_this_method": false, "net_moment_μB_per_formula_unit": 0.0, "site_moments_μB": {"Ce": [0.25, -0.25], "Pu": [0.04, -0.04], "Co": [0.31, -0.31]}, "with_spin_orbit": {"sizes_of_spin_moments_μB": {"Ce": 0.26, "Co": 0.32}}, "without_it_on_the_same_k_points": {"sizes_of_spin_moments_μB": {"Ce": 0.27, "Co": 0.33}}, "list_of_orders": [{"order": "the ground state's order (spins opposed in 2/3 of the Co–Co pairs at 7.21 Å)", "energy_meV_per_magnetic_atom": -1.3}, {"order": "spins opposed in half of the Co–Co pairs at 7.21 Å", "energy_meV_per_magnetic_atom": -1.3}, {"order": "parallel spins on Co with Ce opposed", "energy_meV_per_magnetic_atom": 0}, {"order": "no moments", "energy_meV_per_magnetic_atom": 3.8}]}, "ground_state": {"method": "r²SCAN", "program": "dft", "energy_above_hull_meV_per_atom": 13}, "notes_on_the_results": {"notes": ["By their coarse meshes of k-points, the list's energies can be several meV off.", "The magnetic order is undecided, since the lowest states are too close to rank with confidence. One of them has a net moment of 1.6 μB per formula unit, and the values are for another. Co spins are opposed in 2/3 of the Co–Co pairs at 7.21 Å and in none at 10.19 Å. Ce spins are opposed in 2/3 of the Ce–Ce pairs at 3.46 Å and in none at 3.74 Å. DFT often gives a metal weak moments that the real one lacks, so this one's may not be real.", "This is the lowest state found from four collinear starts. The list's distances and energies, per Ce or Co atom, are from rougher runs with fewer k-points, on the structure relaxed from parallel spins. With the full k-points, and relaxed only where that promised a gain, this state lies 2.1 meV per Ce or Co atom below the state whose large Co spins are parallel. Relaxing this order promised next to no gain, so its structure is the one to which the parallel start relaxed."]}}